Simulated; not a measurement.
{"film": "amorphous LaAlO₃", "guest": "Li", "charge": "+1", "method": "Plane-wave PAW DFT in our DFT code, at Γ, in fixed periodic cells with one added atom of the guest. Many starts were proposed by a learned potential, and r²SCAN found every structure here, with a cutoff of 330 eV, coarse grids and a held total spin. Energies are single points at those structures, with a free spin and the program's search for lower electronic states, in r²SCAN, r²SCAN+rVV10 and PBEsol at 570 eV, and in HSE06 and DD-PBE0 at 510 eV. (The cutoffs are smooth, and the program's warnings quote their upper ends, 10% higher.) Another method may prefer another site, spin or path than r²SCAN's. DD-PBE0 is PBE0 with 1/ε∞ of exact exchange, here 0.29. A full shell with a wide gap was tested for a magnetic state only in r²SCAN. There is no spin–orbit coupling, and no thermal or zero-point term. A cell's highest filled and lowest empty Kohn–Sham levels are given where they lie at the guest, shifted for its images, which can put them outside the gap.", "cells": "The film is modelled by 6 periodic cells, with no surface, which were chosen from 8 for a low energy and a wide gap. First the learned potential PET-MAD-S 1.6 quenched them from the melt at a median rate of about 60 K/ps, with springs to keep hot anions from pairing. r²SCAN, in an earlier build of our DFT code, then aged each by keeping whichever of over 100 local disturbances lowered it, and r²SCAN+rVV10 relaxed it to zero stress. This record uses 2 of them.", "check_against_measurements": "This film and charge haven't been checked. In the method's main check, which it missed, singly charged ions' barriers in SiO₂ and As₂Se₃ were about a quarter too low. Six looser comparisons were from 56% too low to 31% too high, and four disputed or doubtful measurements were missed by factors of 2 to 9.", "known_errors": "Cells' barriers scatter by a median 21% of their mean. A missed chain leaves a barrier too high, and a missed site too low. Searched twice as hard from another seed, 11 barriers under 2.8 eV moved by a mean of 7% (37% at worst). Higher ones are usually too high: 11 moved by a mean of 12% (39% at worst), mostly downwards. The RPA, at r²SCAN's structures, differed from 113 full shells' barriers by a mean of 4%, and VASP's r²SCAN from 14 barriers by 1%. In cells four times as large, 9 barriers at charge +1 moved by a mean of 1.4%, and 3 other saddles weren't found again. Real films have rarer and deeper traps, and other defects, than a few small cells do.", "film_alone": {"atoms_in_a_cell": {"Al": 21, "La": 21, "O": 63}, "density_g_per_cm3": 4.99, "r²SCAN_permittivity_at_Γ_as_a_median_of_three_cells": {"static": 16.14, "optical": 3.48}, "gap_at_Γ_eV": {"r²SCAN": 4.15, "r²SCAN+rVV10": 4.06, "PBEsol": 3.61, "HSE06": 5.2, "DD-PBE0": 6.3}}, "definitions": "A cell's barrier is the highest top on the lowest chain of hops found that takes the guest from its lowest site to a site at least 10 Å away, and counts from the lowest site. The search, in r²SCAN, pulled the guest from the low sites in many directions, ran elastic bands between some of them, converged the saddles that mattered, and relaxed to both sides of each. The other methods were run only at the first site and r²SCAN's one or two highest tops, so they can miss their own highest. It's that atom's own barrier, with no field and no other defect. The charge is the whole cell's, and the barrier has no correction for its images. The film's strain energy is that of its atoms as they stand, with the guest taken away, over the untouched film. Its lasting change compares the last site with the first, each emptied and relaxed. Two of the film's atoms count as bonded up to 0.33 Å over their covalent radii's sum, unless both are Si, Ge, B or P and they share two or more N, O or C neighbours. A bond is listed as broken or made only if their distance also changes by over 0.5 Å, and a metal's contacts with metals, Si or Ge aren't listed.", "this_charge's_mean_energy_over_the_stablest_at_mid-gap_eV": {"r²SCAN": 0.0, "HSE06": 0.0}, "mean_barrier_eV": {"r²SCAN": 1.65, "r²SCAN+rVV10": 1.66, "PBEsol": 1.5, "HSE06": 1.59, "DD-PBE0": 1.59}, "methods_spread_percent_of_r²SCAN's": 10, "methods_agree_on_the_cells'_order": true, "rates": {"about": "log₁₀ of the rate a second of such a move, from each method's mean barrier, with an assumed prefactor of 10¹³ a second, no field, and the film and the charge unchanged. An error of 0.2 eV is 1.5 powers of ten at 400 °C.", "100 °C": {"r²SCAN": -9.3, "r²SCAN+rVV10": -9.4, "PBEsol": -7.3, "HSE06": -8.5, "DD-PBE0": -8.5, "r²SCAN's_slowest_and_fastest_cells": [-9.7, -8.8]}, "400 °C": {"r²SCAN": 0.6, "r²SCAN+rVV10": 0.6, "PBEsol": 1.8, "HSE06": 1.1, "DD-PBE0": 1.1, "r²SCAN's_slowest_and_fastest_cells": [0.4, 0.9]}}, "by_cell": {"cell 1": {"search": "262 pulls and 15 bands met 73 sites and 26 converged saddles, in 8,556 force calls, of which the last 4,050 gained little or nothing.", "barrier_eV": {"r²SCAN": 1.61, "r²SCAN+rVV10": 1.63, "PBEsol": 1.46, "HSE06": 1.55, "DD-PBE0": 1.55}, "r²SCAN": {"lowest_site": {"film's_bonds_changed": "none", "neighbours_Å": "O 1.77, O 1.91, O 1.95, O 2.03", "guest's_Bader_charge_e": 0.88, "cell's_moment_μB": 0, "film's_strain_energy_eV": 0.93, "atoms_within_3.6_Å_of_the_guest_xyz": "O -1.63 0.50 -0.49; O 0.92 0.20 1.67; O 1.04 -1.57 -0.48; O 1.35 1.14 -0.99; Al 1.81 -1.17 1.04; Al 2.12 -0.42 -1.50; Al -2.78 -0.83 -0.32; La -0.54 1.58 -2.44; Al 0.25 1.14 2.97; O 3.16 -0.41 0.22; O 1.09 -0.50 -3.00; La 2.45 2.01 0.71; O -2.25 -2.50 -0.22; La -2.37 2.33 0.75; O -1.42 1.58 2.78"}, "highest_top": {"distance_from_the_lowest_site_Å": 12.0, "film's_bonds_changed_since_then": {"broken": {"La–O": 5}, "made": {"La–O": 5}}, "neighbours_Å": "O 1.72, O 1.82, O 1.89, La 2.64", "guest's_Bader_charge_e": 0.88, "cell's_moment_μB": 0, "film's_strain_energy_eV": 1.89, "atoms_within_3.6_Å_of_the_guest_xyz": "O -0.38 -0.23 -1.66; O -0.89 1.37 0.82; O 1.31 -1.36 -0.03; Al 1.15 -1.29 -1.84; La -0.36 -1.32 2.26; La -1.03 2.03 -1.66; O -2.27 -1.48 1.03; Al 0.01 2.07 2.17; Al 2.90 -1.11 0.69; Al -1.44 -1.18 -2.74; O 0.42 0.73 3.23; O 1.42 2.82 1.32; O 1.75 -0.16 -3.07"}, "hops": [{"top_eV": 1.48, "neighbours_at_the_top_Å": "O 1.68, O 1.81, Al 2.10, O 2.14, O 2.46, La 2.89", "next_site_eV": 0.51, "neighbours_there_Å": "O 2.02, O 2.02, O 2.10, O 2.16", "guest_moves_Å": 5.1, "film's_largest_move_Å": 0.8, "lesser_sites_passed": 4}, {"top_eV": 1.28, "neighbours_at_the_top_Å": "O 1.73, O 1.84, O 2.50, La 2.75", "next_site_eV": 0.89, "neighbours_there_Å": "O 1.76, O 1.86, O 2.06, O 2.09, Al 2.41, La 2.72", "guest_moves_Å": 2.4, "film's_largest_move_Å": 0.7}, {"top_eV": 1.08, "neighbours_at_the_top_Å": "O 1.72, O 1.80, O 2.01", "next_site_eV": 0.78, "neighbours_there_Å": "O 1.80, O 1.88, O 1.89, O 2.47, La 2.82", "guest_moves_Å": 1.5, "film's_largest_move_Å": 0.7}, {"top_eV": 1.43, "neighbours_at_the_top_Å": "O 1.93, O 2.19, O 2.52, La 2.76, Al 2.82", "next_site_eV": 0.6, "neighbours_there_Å": "O 2.00, O 2.04, O 2.22, O 2.42", "guest_moves_Å": 4.1, "film's_largest_move_Å": 0.9, "lesser_sites_passed": 2}, {"top_eV": 1.61, "neighbours_at_the_top_Å": "O 1.72, O 1.82, O 1.89, La 2.64", "next_site_eV": 1.2, "neighbours_there_Å": "O 1.76, O 1.79, O 1.86, O 2.35, La 2.67, La 2.77", "guest_moves_Å": 4.3, "film's_largest_move_Å": 0.5, "lesser_sites_passed": 1}], "film's_bonds_changed_at_the_end": {"broken": {"La–O": 2}, "made": {"La–O": 1}}, "lasting_change_in_the_film_eV": 0.0}}, "cell 2": {"search": "148 pulls and 13 bands met 77 sites and 15 converged saddles, in 6,738 force calls, of which the last 4,019 gained little or nothing.", "barrier_eV": {"r²SCAN": 1.68, "r²SCAN+rVV10": 1.69, "PBEsol": 1.55, "HSE06": 1.63, "DD-PBE0": 1.64}, "r²SCAN": {"lowest_site": {"film's_bonds_changed": {"broken": {"Al–O": 1, "La–O": 3}, "made": {"Al–O": 1, "La–O": 2}}, "neighbours_Å": "O 1.92, O 1.97, O 2.02, O 2.06, La 2.85", "guest's_Bader_charge_e": 0.89, "cell's_moment_μB": 0, "film's_strain_energy_eV": 1.34, "atoms_within_3.6_Å_of_the_guest_xyz": "O -0.33 -1.59 1.02; O -1.36 1.13 -0.87; O 1.65 0.91 0.72; O 0.81 -1.14 -1.52; La 2.12 -1.84 0.48; Al -2.44 1.41 0.43; Al -1.56 -1.27 2.21; La -0.88 -0.19 -2.89; O -2.67 0.01 1.54; La 2.47 1.58 -1.44; Al 0.52 -2.79 -2.08; Al 2.65 0.95 2.17; O -1.85 2.72 1.42"}, "highest_top": {"distance_from_the_lowest_site_Å": 2.5, "film's_bonds_changed_since_then": {"broken": {"La–O": 3}, "made": {"La–O": 3}}, "neighbours_Å": "O 1.77, O 1.81, La 2.64", "guest's_Bader_charge_e": 0.88, "cell's_moment_μB": 0, "film's_strain_energy_eV": 1.67, "atoms_within_3.6_Å_of_the_guest_xyz": "O -0.80 1.57 -0.11; O 0.86 -1.50 0.54; O 2.29 0.96 -0.62; La 1.59 -1.07 -1.81; La -1.01 1.39 2.22; Al 1.44 -1.26 2.18; O -2.67 -0.89 -0.92; O 0.39 -0.18 3.13; La -2.25 1.24 -2.04; O -0.78 -0.56 -3.23; La 0.81 3.42 -0.37; O -3.18 0.56 1.49"}, "hops": [{"top_eV": 1.68, "neighbours_at_the_top_Å": "O 1.77, O 1.81, La 2.64", "next_site_eV": 1.22, "neighbours_there_Å": "O 1.79, O 1.84, O 1.90, La 2.68", "guest_moves_Å": 3.4, "film's_largest_move_Å": 0.8, "lesser_sites_passed": 1}, {"top_eV": 1.49, "neighbours_at_the_top_Å": "O 1.75, O 2.01, O 2.09, O 2.47, O 2.49, La 2.63", "next_site_eV": 0.32, "neighbours_there_Å": "O 1.79, O 1.82, O 1.88, O 2.53", "guest_moves_Å": 3.9, "film's_largest_move_Å": 0.8}, {"top_eV": 1.37, "neighbours_at_the_top_Å": "O 1.74, O 1.93, O 2.22, O 2.25, Al 2.33, La 2.82", "next_site_eV": 0.57, "neighbours_there_Å": "O 1.88, O 1.91, O 2.01, O 2.34", "guest_moves_Å": 4.7, "film's_largest_move_Å": 0.8, "lesser_sites_passed": 1}, {"top_eV": 1.21, "neighbours_at_the_top_Å": "O 1.87, O 1.87, O 2.02, Al 2.31, O 2.44, La 2.83, La 3.00", "next_site_eV": 1.14, "neighbours_there_Å": "O 1.83, O 1.86, O 2.11, La 2.77", "guest_moves_Å": 2.3, "film's_largest_move_Å": 0.3}], "film's_bonds_changed_at_the_end": "none", "lasting_change_in_the_film_eV": 0.0}}}, "run_times": ["further relaxations at one charge, in r²SCAN at the searches' cutoff, in our DFT code, 2 runs (106 atoms): 1,295 to 1,939 s each on 8 vCPUs (AMD EPYC).", "a stretch of the search for hops, in r²SCAN at the searches' cutoff, in our DFT code, 4 runs (106 atoms): 7,277 to 7,507 s each on 8 vCPUs (AMD EPYC).", "a stretch of the search for hops, in r²SCAN at the searches' cutoff, in our DFT code, 2 runs (106 atoms): 1,665 to 3,556 s each on 16 vCPUs (AMD EPYC).", "bands that could complete a lower chain, in r²SCAN at the searches' cutoff, in our DFT code, 2 runs (106 atoms): 33 to 46 s each on one H100.", "single points in r²SCAN, with the search for lower states, in our DFT code, 7 runs (105 to 106 atoms): 104 to 1,121 s each on 8 vCPUs (AMD EPYC, AMD EPYC 9755, Intel Xeon).", "single points in r²SCAN, then r²SCAN+rVV10, then PBEsol, with the search for lower states, in our DFT code, 6 runs (106 atoms): 84 to 359 s each on 8 vCPUs (AMD EPYC, AMD EPYC 9755, Intel Xeon).", "single points in HSE06, then DD-PBE0, with the search for lower states, in our DFT code, 6 runs (106 atoms): 137 to 293 s each on 16 vCPUs (AMD EPYC, Intel Xeon, Intel Xeon 6975P-C).", "relaxations of the film with the guest taken out, in r²SCAN at the searches' cutoff, in our DFT code, 2 runs (105 atoms): 341 to 416 s each on 4 vCPUs (Intel Xeon).", "single point with r²SCAN, then the RPA, in our DFT code (106 atoms): 44 s on one H100."]}